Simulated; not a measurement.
{"formula": "Ru2Si", "space_group": "Cm", "property": "orbital make-up of the electronic states", "method": {"name": "r²SCAN, with Löwdin's projections of the states", "program": "our DFT code", "known_error": "In our tests on 61 crystals, our DFT code and VASP agreed within 0.05 eV on a centre and 1 point on a share nine times in ten, but another choice of orbitals often changes a share by 10 to 60% of itself, and typically moves a centre by 0.1 eV, or by 0.3 for an early metal's d and 0.7 for a metal's p."}, "notes": ["Our DFT code projects the states on free atoms' orbitals, made orthogonal by Löwdin's method, and our own script averages over energy, so counts and shares are approximate.", "A shell's centre is the mean energy of the middle 80% of its filled states, over all its element's atoms, and its marks are the means around their 10% and 90% points. Its count includes its share of the bonds, so a formally empty shell has one too.", "Energies are from the Fermi level, and states are counted down to −12 eV, or −17 for Si 3p. A shell may have gaps between its marks, so its centre is a mean and needn't be a level. Weight in a distant band can pull a mark far out, and the centre too.", "Densities of states are of both spins, and are converged to about 5%, except beside narrow peaks and in dips. Those at the Fermi level are averaged over about 0.1 eV, so beside a steep edge they take in its tail.", "The rest of the states lies in shells that aren't named, such as most elements' outer s, or in no orbital, as between the atoms. Most metals' empty p shells aren't projected on, so their neighbours' counts and shares take in part of that weight."], "caution": "The crystal's structure or ground state is in some doubt; see the notes after the results.", "structure": {"cell": {"a": 9.321, "b": 2.811, "c": 6.104, "beta": 96.69}, "sites": [["Ru", "2a", 0, 0, 0], ["Ru", "2a", 0.0904, 0, 0.5899], ["Ru", "2a", 0.3583, 0, 0.2962], ["Ru", "2a", 0.7274, 0, 0.9222], ["Si", "2a", 0.3804, 0, 0.6923], ["Si", "2a", 0.6385, 0, 0.2853]], "relaxed_in": "r²SCAN", "starting_structure": "a calculated one from the Alexandria database"}, "values": {"filled_shells": {"Ru 4d": {"electrons_per_atom": 7.3, "centre_eV": -3.05, "lower_mark_eV": -5.9, "upper_mark_eV": -0.7}, "Si 3p": {"electrons_per_atom": 2.6, "centre_eV": -4.65, "lower_mark_eV": -7.5, "upper_mark_eV": -1.8}}, "states_at_the_fermi_level_per_eV_per_atom": 0.65, "mean_states_per_eV_per_atom_in_ranges_from_the_fermi_level": {"−1.5 to 0 eV": 0.84, "−0.3 to 0 eV": 0.74, "0 to 0.3 eV": 0.59, "0 to 1.5 eV": 0.63}, "shares_at_the_fermi_level_percent": {"Ru 4d": 88, "Si 3p": 6, "the rest": 7}, "states_at_the_fermi_level_per_eV_per_atom_of_its_element": {"Ru 4d": 0.85, "Si 3p": 0.11}}, "ground_state": {"method": "r²SCAN", "program": "our DFT code", "energy_above_hull_meV_per_atom": 94, "magnetic_order": "none"}, "notes_on_the_results": {"notes": ["Within 1.5 eV of the Fermi level the density of states, per eV and atom and averaged over about 0.1 eV, is highest (1.06) at the lower end of that range. Within 1.5 eV of the Fermi level it is lowest (0.52) at +0.55 eV.", "The remaining notes are on the crystal's structure and ground state.", "Another structure of this formula, one from the Materials Project in space group Pnma, lies 54 meV per atom below the crystal."]}, "run_times": {"this_property": ["Our DFT code, r²SCAN single point with density of states (6 atoms, 1,014 k-points, 6,336-point k-mesh for the density of states): 70 s on 16 vCPUs (Intel Xeon)."]}}